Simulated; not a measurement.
{"formula": "ScMnPd6", "space_group": "P4/mmm", "property": "orbital make-up of the electronic states", "method": {"name": "r²SCAN, with Löwdin's projections of the states", "program": "our DFT code", "known_error": "In our tests on 61 crystals, our DFT code and VASP agreed within 0.05 eV on a centre and 1 point on a share nine times in ten, but another choice of orbitals often changes a share by 10 to 60% of itself, and typically moves a centre by 0.1 eV, or by 0.3 for an early metal's d and 0.7 for a metal's p."}, "notes": ["Our DFT code projects the states on free atoms' orbitals, made orthogonal by Löwdin's method, and our own script averages over energy, so counts and shares are approximate.", "A shell's centre is the mean energy of the middle 80% of its filled states, over all its element's atoms, and its marks are the means around their 10% and 90% points. Its count includes its share of the bonds, so a formally empty shell has one too.", "Energies are from the Fermi level, and states are counted down to −12 eV, or −17 for Sc 3d. A shell may have gaps between its marks, so its centre is a mean and needn't be a level. Weight in a distant band can pull a mark far out, and the centre too.", "Densities of states are of both spins, and are converged to about 5%, except beside narrow peaks and in dips. Those at the Fermi level are averaged over about 0.1 eV, so beside a steep edge they take in its tail.", "The rest of the states lies in shells that aren't named, such as most elements' outer s, or in no orbital, as between the atoms. Most metals' empty p shells aren't projected on, so their neighbours' counts and shares take in part of that weight.", "The d shell of Sc is wide enough to take in part of the neighbours' states, so its weight in the filled states and at the Fermi level can be too high.", "The remaining notes are on the crystal's structure and ground state.", "r²SCAN can give a metal moments that are too large, or that the real one lacks, and can choose the wrong order."], "caution": "The crystal's structure or ground state is in some doubt; see the notes after the results.", "structure": {"cell": {"a": 3.939, "c": 7.883}, "sites": [["Sc", "1a", 0, 0, 0], ["Mn", "1b", 0, 0, 0.5], ["Pd", "1c", 0.5, 0.5, 0], ["Pd", "1d", 0.5, 0.5, 0.5], ["Pd", "4i", 0, 0.5, 0.2539]], "relaxed_in": "r²SCAN", "starting_structure": "a calculated one from the Alexandria database"}, "values": {"filled_shells": {"Sc 3d": {"electrons_per_atom": 1.7, "centre_eV": -2.66, "lower_mark_eV": -4.6, "upper_mark_eV": -0.6}, "Mn 3d": {"electrons_per_atom": 5.4, "centre_eV": -3.01, "lower_mark_eV": -4.7, "upper_mark_eV": -1.2}, "Pd 4d": {"electrons_per_atom": 9.4, "centre_eV": -2.71, "lower_mark_eV": -4.5, "upper_mark_eV": -0.9}}, "states_at_the_fermi_level_per_eV_per_atom": 0.82, "mean_states_per_eV_per_atom_in_ranges_from_the_fermi_level": {"−1.5 to 0 eV": 1.22, "−0.3 to 0 eV": 0.98, "0 to 0.3 eV": 0.55, "0 to 1.5 eV": 0.24}, "shares_at_the_fermi_level_percent": {"Pd 4d": 67, "Sc 3d": 9, "Mn 3d": 4, "the rest": 21}, "states_at_the_fermi_level_per_eV_per_atom_of_its_element": {"Sc 3d": 0.56, "Mn 3d": 0.28, "Pd 4d": 0.73}}, "ground_state": {"method": "r²SCAN", "program": "our DFT code", "energy_above_hull_meV_per_atom": 10, "magnetic_order": "antiferromagnetic", "kind_of_order_is_decided_in_this_method": false}, "notes_on_the_results": {"notes": ["Within 1.5 eV of the Fermi level the density of states, per eV and atom and averaged over about 0.1 eV, is highest (2.03) at the lower end of that range. Within 1.5 eV of the Fermi level it is lowest (0.12) at +1.40 eV.", "The remaining notes are on the crystal's structure and ground state.", "The magnetic order is undecided, since the lowest states are too close to rank with confidence."]}, "run_times": {"this_property": ["Our DFT code, r²SCAN single point with density of states (16 atoms, 243 k-points, 1,445-point k-mesh for the density of states, spin-polarised): 43 s on 16 vCPUs (AMD EPYC)."]}}